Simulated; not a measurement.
{"formula": "Ba3Bi2TeO9", "space_group": "P-3c1", "property": "the gap, split-off energies, and Rashba and valley splittings of an insulator", "method": {"name": "a study of the band edges with spin–orbit coupling, starting from the crystal as relaxed in r²SCAN", "program": "dft", "settings": {"functional": "r2SCAN"}, "run_in": "r²SCAN with spin–orbit coupling", "as_run": ["The DFT code calculated the crystal again in r²SCAN with spin–orbit coupling, self-consistently and with no atom moved."], "in_general": "The DFT code finds the band edges self-consistently with spin–orbit coupling, on the ground state's structure. A Rashba or other linear coefficient is half the slope at which the spins' branches part, from where time reversal joins them. In r²SCAN, split-off energies lie typically 5% under the measurements in Carrier and Wei (arXiv:cond-mat/0403409). One giant Rashba splitting matches Sakano's photoemission (arXiv:1205.3005). The gaps are too narrow. The DFT code gives the levels and spins. Our own scripts take their differences and slopes, and take the crystal field out of a split-off energy by Hopfield's model."}, "notes": ["The DFT code calculated the crystal again in r²SCAN with spin–orbit coupling, self-consistently and with no atom moved.", "The crystal has an inversion, which with time reversal keeps every level twofold, so no band's spins are split."], "values": {"band_gap_with_spin–orbit_coupling_in_r²SCAN_in_eV": 1.77, "split-off_energy_of_the_valence_edge_in_r²SCAN_in_eV": null, "spin_splitting_at_the_valence_edge_in_r²SCAN_in_meV": 0, "linear_coefficient_of_the_valence_edge's_spin_splitting_in_r²SCAN_in_eV_Å": 0, "share_of_Rashba's_pattern_in_the_valence_edge's_spins_in_r²SCAN_in_%": 0, "share_of_the_valence_edge's_spins_on_one_axis_in_r²SCAN_in_%": null, "overall_share_of_the_valence_edge's_spins_on_one_axis_in_r²SCAN_in_%": null, "split-off_energy_of_the_conduction_edge_in_r²SCAN_in_eV": null, "spin_splitting_at_the_conduction_edge_in_r²SCAN_in_meV": 0, "linear_coefficient_of_the_conduction_edge's_spin_splitting_in_r²SCAN_in_eV_Å": 0, "share_of_Rashba's_pattern_in_the_conduction_edge's_spins_in_r²SCAN_in_%": 0, "share_of_the_conduction_edge's_spins_on_one_axis_in_r²SCAN_in_%": null, "overall_share_of_the_conduction_edge's_spins_on_one_axis_in_r²SCAN_in_%": null, "valley_splitting_of_the_valence_edge_in_r²SCAN_in_meV": 0}, "structure": {"cell": {"a": 6.212, "c": 14.819}, "sites": [["Ba", "2a", 0, 0, 0.25], ["Ba", "4d", "1/3", "2/3", 0.081], ["Bi", "4d", "1/3", "2/3", 0.3324], ["Te", "2b", 0, 0, 0], ["O", "6f", 0.4459, 0, 0.25], ["O", "12g", 0.0759, 0.2857, 0.9248]], "relaxed_in": "r²SCAN", "starting_structure": "a measured one from the Crystallography Open Database"}, "notes_on_the_results": {"notes": ["Band gap with the coupling: 1.77 eV, indirect, from a point near k = (0.01, 0.26, 0.17) to Γ, against 2.61 eV without it. Here k is in the reciprocal axes of the conventional cell.", "Without the coupling, neither edge is a threefold level that lies clear of the other bands, so no split-off energy is given."]}, "run_times": {"this_calculation": ["r²SCAN+SOC single point with band energies (30 atoms, 36 k-points, with a search for the band edges over many further k-points): 37 s on 16 vCPUs (AMD EPYC)."]}}